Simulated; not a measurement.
{"formula": "C9H10O2", "space_group": "P2_1", "property": "spin–orbit splittings at the band edges", "method": {"name": "r²SCAN with spin–orbit coupling", "program": "dft", "known_error": "In our tests on 11 semiconductors with no atom heavier than tellurium, r²SCAN's split-off energies were typically 5% under the measured ones (in Carrier and Wei, arXiv:cond-mat/0403409), while its gaps are usually too narrow, and its spin splittings have had only one test against measurement (Sakano et al., arXiv:1205.3005)."}, "notes": ["The bands, and so the gap, were made self-consistent with spin–orbit coupling, with no atom moved.", "Coordinates of k are in the reciprocal axes of the conventional cell.", "The remaining notes are on the crystal's structure and ground state.", "In a crystal of molecules, the gap in r²SCAN+rVV10 was typically 35 to 45% narrower than by G₀W₀ in our tests."], "structure": {"cell": {"a": 6.284, "b": 7.071, "c": 8.45, "beta": 100}, "sites": [["C", "2a", 0.0342, 0, 0.1338], ["C", "2a", 0.0659, 0.4662, 0.5363], ["C", "2a", 0.099, 0.4747, 0.3779], ["C", "2a", 0.1939, 0.537, 0.8343], ["C", "2a", 0.215, 0.5486, 0.6581], ["C", "2a", 0.2817, 0.5625, 0.3401], ["C", "2a", 0.3461, 0.3841, 0.9108], ["C", "2a", 0.3959, 0.6398, 0.6187], ["C", "2a", 0.4309, 0.6459, 0.4609], ["H", "2a", -0.0204, 0.413, 0.2841], ["H", "2a", 0.0359, -0.0004, 0.0049], ["H", "2a", 0.0765, 0.8955, 0.4367], ["H", "2a", 0.0969, 0.8648, 0.1833], ["H", "2a", 0.1426, 0.1117, 0.1884], ["H", "2a", 0.2557, 0.6688, 0.8922], ["H", "2a", 0.308, 0.5667, 0.2166], ["H", "2a", 0.3859, 0.1132, 0.9204], ["H", "2a", 0.4266, 0.2157, 0.5671], ["H", "2a", 0.5094, 0.7078, 0.713], ["O", "2a", 0.287, 0.2128, 0.8628], ["O", "2a", 0.4888, 0.9153, 0.9908]], "relaxed_in": "r²SCAN+rVV10", "starting_structure": "a measured one from the Crystallography Open Database"}, "values": {"r²SCAN_gap_without_the_coupling_eV": 4.34, "r²SCAN_gap_with_the_coupling_eV": 4.34, "valence_top_at": "Γ", "conduction_bottom_at": "zone-boundary point k = (0, 0, 0.5)", "valence_spin_splitting_meV": 0, "valence_spin_splitting_coefficient_α_eV_Å": "under 0.05", "conduction_spin_splitting_meV": 0, "conduction_spin_splitting_coefficient_α_eV_Å": "under 0.05"}, "ground_state": {"method": "r²SCAN+rVV10", "program": "dft", "energy_above_hull_meV_per_atom": 134, "magnetic_order": "none"}, "notes_on_the_results": {"notes": ["Without the coupling, neither edge is a threefold level that lies clear of the other bands, so no split-off energy is given.", "Spins at the valence edge: the band's two branches lie within 1 meV of each other. Near Γ they have no splitting that is linear in k, or one with a coefficient under 0.05 eV Å.", "Spins at the conduction edge: the band's two branches lie within 1 meV of each other. Near the zone-boundary point k = (0, 0, 0.5) they have no splitting that is linear in k, or one with a coefficient under 0.05 eV Å."]}, "run_times": {"this_property": ["r²SCAN single point (42 atoms, 24 k-points): 12 s on 4 vCPUs (AMD EPYC).", "r²SCAN single point (42 atoms, 120 k-points): 12 s on 16 vCPUs (AMD EPYC).", "r²SCAN single point with band energies, 3 runs (42 atoms, 24 k-points): from 12 s (bands at 25 k-points) to 21 s (bands at 85 k-points) on 16 vCPUs (AMD EPYC), summing to 46 s.", "r²SCAN+SOC single point with band energies (42 atoms, 24 k-points, with a search for the band edges over many further k-points): 59 s on 16 vCPUs (AMD EPYC).", "Together these used 32 vCPU-minutes."]}}